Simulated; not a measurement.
{"formula": "Ba2PdPuO6", "space_group": "R-3", "property": "relaxed structure and formation energy", "method": {"name": "r²SCAN+U (U = 1 eV on Pu)", "program": "dft", "known_error": "On 18 oxides and halides of Np and Pu in our tests, each left out of the fit of its elements' energies, it missed measured formation enthalpies by 0.04 eV per atom on average, but, partly against estimated enthalpies, it put some halides 0.05 to 0.27 too low."}, "notes": ["A learned potential took the relaxation's first steps, and DFT finished it. No distortion of lower symmetry was looked for, except any that an order of spins or orbitals brings, so the crystal may be unstable against one.", "The values with spin–orbit coupling rest on a further run, with no atom moved and the spins started along c. All the others leave it out.", "The hull is built from a list of measured and predicted phases of these elements, in the same method. Most of those were relaxed by a learned potential and then loosely by DFT, which in a few left the potential's cell as it was.", "The energies of the metals with a U, and of O₂, F₂ and Cl₂, each have a shift that is fitted to measured formation enthalpies.", "The density takes Pu's mass number as 244.", "The formation energy is relative to bcc Ba, fcc Pd (ferromagnetic in r²SCAN, unlike the real metal; the moments lower that metal by about 10 meV per Pd atom), Pu's fitted energy and O₂'s fitted energy.", "Our list of phases has no other structure of this formula, so none was compared.", "The moments on plutonium are the spins alone, without the orbital moment, which opposes the spin and is usually as large or larger. The real moments on plutonium, and their order, may be quite different, or they may vanish.", "Plutonium has no stable isotope, so this crystal is radioactive.", "The formation energy isn't corrected for spin–orbit coupling.", "In our tests on NpO₂ and PuO₂, the gap in r²SCAN+U was 0.9 to 1.4 eV too narrow (against the measured gaps in McCleskey et al., J. Appl. Phys. 113, 013515, 2013).", "With spin–orbit coupling a gap in r²SCAN+U is usually too narrow, so it needn't be nearer the real one than the gap without.", "r²SCAN+U can choose the wrong magnetic order, or give one to a crystal that really has none."], "caution": "Some of these results are doubtful; see the notes after them.", "structure": {"cell": {"a": 5.943, "c": 14.493}, "sites": [["Ba", "6c", 0, 0, 0.2494], ["Pd", "3a", 0, 0, 0], ["Pu", "3b", 0, 0, 0.5], ["O", "18f", 0.015, 0.4814, 0.7479]], "relaxed_in": "r²SCAN+U (U = 1 eV on Pu)", "before_relaxation": {"source": "a calculated one from the Open Quantum Materials Database", "space_group": "Fm-3m", "cell": {"a": 8.444}, "sites": [["Ba", "8c", 0.25, 0.25, 0.25], ["Pd", "4a", 0, 0, 0], ["Pu", "4b", 0.5, 0.5, 0.5], ["O", "24e", 0.2408, 0, 0]]}}, "values": {"formation_energy_eV_per_atom": -2.576, "energy_above_hull_meV_per_atom": 9, "band_gap_eV": 0.9, "gap_is_direct": true, "least_direct_gap_eV": 0.9, "density_g_per_cm3": 8.1, "volume_Å3_per_atom": 14.78, "magnetic_order": "ferromagnetic", "kind_of_order_is_decided_in_this_method": false, "net_moment_μB_per_formula_unit": 4.0, "band_gap_with_spin_orbit_eV": 0.76, "dimensions_of_bonding": 3, "is_polar": false, "nearest_neighbours_Å": {"Pd–O": 2.02, "Pu–O": 2.18, "Ba–O": 2.82}, "neighbours": {"Ba": "12 O at 2.82 to 3.13 Å [BaO₁₂ cuboctahedron]", "Pd": "6 O at 2.02 Å [PdO₆ octahedron]", "Pu": "6 O at 2.18 Å [PuO₆ octahedron]", "O": "1 Pd at 2.02 Å, 1 Pu at 2.18 Å and 4 Ba at 2.82 to 3.13 Å"}, "shortest_distances_of_other_pairs_Å": {"Ba–Pd": 3.61, "Ba–Pu": 3.63}, "lowest_mixture_of_other_formulas": [{"formula": "Ba4Pd3O9", "space_group": "P1", "share_of_atoms": 0.533, "formation_energy_eV_per_atom": -1.974, "structure_is_by_analogy": true}, {"formula": "Ba2PuO5", "space_group": "C2/c", "share_of_atoms": 0.267, "formation_energy_eV_per_atom": -3.037, "structure_is_from": "Alexandria"}, {"formula": "PuO2", "space_group": "Fm-3m", "share_of_atoms": 0.2, "formation_energy_eV_per_atom": -3.613, "structure_is_from": "the Materials Project"}], "energy_above_that_mixture_meV_per_atom": 9}, "notes_on_the_results": {"notes": ["The crystal's relaxation began in space group Fm-3m with 10 atoms in the primitive cell, and didn't keep that symmetry.", "Through its 12 O, Ba shares faces with 6 Ba, 4 Pd and 4 Pu, and corners with 12 Ba. Through its 6 O, Pd shares faces with 8 Ba, and corners with 6 Pu. Through its 6 O, Pu shares faces with 8 Ba, and corners with 6 Pd.", "The magnetic order is undecided, since the lowest states are too close to rank with confidence.", "The gap depends on the order: in r²SCAN+U and on the same k-points, another state, with opposed spins and no net moment, has a gap that is 0.09 eV wider.", "Occupations of the f shells' natural orbitals, out of 1 for each spin, with U = 1 eV on Pu: Pu, majority 0.99, 0.97 × 2, 0.94, 0.17 × 2, 0.12 and minority 0.13 × 2, 0.12, 0.07 × 3, 0.00. These 5f orbitals are found without spin–orbit coupling, which would mix them, so the real states are combinations of them.", "The electrons with a U may settle in several states, and this is the lowest that a search found in this cell. The orbitals with a U have less symmetry than the starting structure, and the atoms were free to follow. An order of f orbitals can distort a crystal far more here than it really does.", "The band gap is direct, at Γ. Both edges of the gap belong to the majority spin. The conduction bands are as low at the zone-boundary point k = (0, 0.5, 1), to within 0.01 eV. Here k is in the reciprocal axes of the conventional cell."]}, "run_times": {"relaxation_and_ground_state": ["The learned potential PET-OMat, first guess at the structure, which DFT may not use (10 atoms): 9 s on 4 vCPUs (Intel Xeon).", "r²SCAN+U single point, 7 runs (10 atoms, spin-polarised): from 11 s to 48 s (both of those: 4×4×4 k-mesh) on 4 vCPUs, summing to 2.6 min.", "r²SCAN+U single point, 12 runs (spin-polarised): from 14 s (20 atoms, 72 k-points, light settings) to 9.8 min (40 atoms, 80 k-points) on 16 vCPUs, summing to 19 min.", "r²SCAN+U search for the lowest filling of the orbitals, 3 runs (10 atoms, spin-polarised, light settings): from 16 s (3×3×3 k-mesh) to 91 s (16 k-points) on 4 vCPUs (AMD EPYC), summing to 2.6 min.", "r²SCAN+U relaxation (10 atoms, 5×5×5 k-mesh, spin-polarised, 10 steps): 1.8 min on 4 vCPUs (AMD EPYC).", "r²SCAN+U relaxation, 4 runs (10 atoms, spin-polarised): from 75 s (7×7×7 k-mesh, 2 steps) to 27 min (5×5×5 k-mesh, 20 steps) on 16 vCPUs, summing to 33 min.", "r²SCAN+U relaxation, with its SCF unconverged, 2 runs (10 atoms, 5×5×5 k-mesh, spin-polarised): 96 s and 2.8 min (3 steps) on 16 vCPUs (Intel Xeon).", "r²SCAN+U single point with band energies, 3 runs (10 atoms, spin-polarised): from 38 s (108 k-points, bands at 16 k-points) to 1.8 min (320 k-points, bands at 423 k-points) on 16 vCPUs (Intel Xeon), summing to 3.6 min.", "r²SCAN+U+SOC single point with band energies, 2 runs (10 atoms, 108 k-points): 87 s (bands at 16 k-points) and 6.8 min (with a search for the band edges over many further k-points) on 16 vCPUs.", "Together these used 19 vCPU-hours."]}}